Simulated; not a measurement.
{"formula": "Bi4O7", "space_group": "P-1", "property": "point defect", "of": {"defect": "Bi vacancy", "site": ["Bi", "2i", 0.4837, 0.0065, 0.7586]}, "method": {"name": "HSE06 supercell at one k-point, with the atoms held where r²SCAN left them after a search in PBEsol, and corrected for its size", "program": "VASP 6.6.1, with our DFT code for the band gap and the permittivities, and pydefect 0.10.1 for the correction", "known_error": "This sort of defect wasn't checked systematically, but donors' levels deeper than 0.1 eV were 0.3 eV from measured ones on average, and anion vacancies' 0.5 eV."}, "notes": ["Charges from +3 to −1 were calculated, in a supercell of 66 atoms whose images lie 10.2 Å apart. There, at one mean-value k-point, away from Γ, VASP relaxed 17 defect structures with PBEsol, and then, with r²SCAN, the best at each charge that the defect held. A relaxation stops, often at its first step in the second functional, once it is predicted to gain under 4 meV more in the first or 8 meV in the second, and that gain is counted. One that runs out of steps may have up to 50 meV left. The size correction (after Kumagai and Oba) uses a static permittivity of 22 to 46 by axis. Of two sites it is on the one that is lowest at a charge of +1, by 1.33 eV in PBEsol. Its other charges were started only there, and on another site its levels may differ. Of the five sites that Bi has, only three were calculated.", "The remaining notes are on the crystal's structure and ground state.", "The gap in r²SCAN is typically 20 to 30% too narrow, by our tests."], "caution": "Some of these results are doubtful; see the notes after them.", "values": {"host_band_gap_eV": 2.19, "stable_charges": null, "transition_levels": [{"charges": "+3/+1", "above_valence_band_eV": null, "below_conduction_band_eV": null}, {"charges": "+1/-1", "above_valence_band_eV": null, "below_conduction_band_eV": null}]}, "structure": {"cell": {"a": 6.768, "b": 7.008, "c": 7.817, "alpha": 72.69, "beta": 88.8, "gamma": 76.67}, "sites": [["Bi", "1a", 0, 0, 0], ["Bi", "1b", 0, 0, 0.5], ["Bi", "2i", 0.2631, 0.4889, 0.3807], ["Bi", "2i", 0.2739, 0.5193, 0.875], ["Bi", "2i", 0.4837, 0.0065, 0.7586], ["O", "2i", 0.1113, 0.9113, 0.7733], ["O", "2i", 0.1017, 0.6817, 0.535], ["O", "2i", 0.1063, 0.6836, 0.1304], ["O", "2i", 0.2861, 0.0463, 0.4372], ["O", "2i", 0.2844, 0.068, 0.0234], ["O", "2i", 0.4758, 0.3759, 0.6907], ["O", "2i", 0.4739, 0.3387, 0.132]], "relaxed_in": "r²SCAN", "starting_structure": "a measured one from the Crystallography Open Database"}, "ground_state": {"method": "r²SCAN", "program": "our DFT code", "energy_above_hull_meV_per_atom": 0, "magnetic_order": "none"}, "notes_on_the_results": {"notes": ["From another starting structure this defect rearranged the whole cell, so a lower form exists, its energies are upper limits, and its levels may be wrong.", "VASP then ran HSE06 on three of the defect's structures and on the perfect cell, with the atoms held. Those are the states that were stable in r²SCAN or might become so, and the hybrid hasn't tested any other charge. The valence-band top is the perfect cell's highest level, moved by r²SCAN's step from its k-point to the true top, and the gap of 2.2 eV is HSE06's by our DFT code. These values leave out spin–orbit coupling, which narrows the ground state's gap by 0.04 eV.", "The study in r²SCAN has these doubts. At a charge of +3, but for the move of the valence-band top to HSE06's, holes are bound hardly more deeply than in the perfect crystal, if at all, and may lie on the host. So that charge isn't counted. At a charge of +1, but for the move of the valence-band top to HSE06's, holes are bound hardly more deeply than in the perfect crystal, if at all, and may lie on the host. So that charge isn't counted. Whether a charge more positive than 0 is stable isn't known, since that turns on an energy that this method can't give. The hybrid ran only on its structures, so a level beside a charge of +3 and +1 isn't settled here either.", "As the Fermi level rises through the gap, the defect's charge seems to go from +3 to +1, then −1. (+3/+1) isn't settled: at a charge of +2, its electron might trap itself in so polar a crystal, and no distortion that would trap it was calculated. Whatever that state's energy, the charges +3 and +1 cross 0.58 eV above the valence-band top and 1.61 eV below the conduction-band bottom. The charge of +1 may not be stable at all, since the state at a charge of +2 may lie lower. (+1/−1) isn't settled: at a charge of 0, the search for a trapped hole found only one that has at most a quarter of its orbital on any one atom, and whose depth this method can't give. Such a carrier can still be a small polaron that one atom shares with its neighbours. By r²SCAN or r²SCAN+rVV10, with the self-interaction taken out, most that we examined had over two thirds of their orbital on seven atoms. Whatever that state's energy, the charges +1 and −1 cross 0.86 eV above the valence-band top and 1.32 eV below the conduction-band bottom, so the acceptor level is at least that deep. The charge of +1 may not be stable at all, since the state at a charge of 0 may lie lower.", "Counting from the valence-band top, the study from r²SCAN's energies, in the same gap, has (+3/+1) unsettled at 0.72 eV; (+1/−1) unsettled at 0.93 eV. Not all of that study's levels are settled.", "At a charge of +1, its 5 nearest O (at first 2.20 to 2.54 Å away) move by up to 0.7 Å outwards. At a charge of −1, its 5 nearest O (at first 2.20 to 2.54 Å away) move by up to 0.6 Å outwards. At a charge of +3, its 5 nearest O (at first 2.20 to 2.54 Å away) move by up to 0.7 Å outwards.", "It didn't settle on every site, so a lower one may have been missed.", "The remark that a lower form exists rests on a run at a charge of −6, beyond the charges that were calculated here. So a further charge may be stable, but that doesn't show a lower form at any of these."]}, "run_times": {"this_property": ["Our DFT code, r²SCAN single point (22 atoms, 36 k-points): 19 s on 4 vCPUs (Intel Xeon Platinum 8488C).", "Our DFT code, HSE06 single point with band energies (22 atoms, 36 k-points, bands at 5 k-points): 4.5 min on 16 vCPUs (AMD EPYC).", "Our DFT code, r²SCAN single point with band energies (22 atoms, 60 k-points, bands at 4 k-points): 7 s on 16 vCPUs (AMD EPYC).", "Our DFT code, r²SCAN DFPT Γ-point phonons, permittivity and Born charges with their ground state (22 atoms, 48 k-points, 48-point k-mesh for the density and further k-points of its own for the field's response): 3.1 min on 16 vCPUs (AMD EPYC).", "pydefect, finite-size charge corrections, 35 runs: 2 to 3 s each on 4 vCPUs, summing to 73 s.", "Its runs, timed or not, include those on the perfect crystal, and the semilocal search for the defect's structures."]}}